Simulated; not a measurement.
{"formula": "La2Pd3CuP4", "space_group": "P-4m2", "property": "plasma frequency and Fermi velocity", "method": {"name": "r²SCAN", "program": "The DFT code and BoltzTraP2 26.3.1", "known_error": "In our tests on 28 metals, its plasma frequencies missed the measured ones by 13% in the median and were mostly too high, most of all in the magnets Fe and FeSn, at 1.7 and 2.6 times the measured."}, "notes": ["BoltzTraP2 interpolated the bands from 720 irreducible k-points. The sums over the Fermi surface are at 300 K, without spin–orbit coupling. The plasma frequency is Drude's, unscreened. All electrons are taken to have one mean free path λ, which isn't calculated. Correlations that make electrons heavier are left out."], "values": {"plasma_frequency_eV": 3.38, "rms_fermi_velocity_1e5_m_per_s": 5.43, "resistivity_times_mean_free_path_1e-16_ohm_m2": 24.9, "lowest_plasma_frequency_eV": 2.45, "highest_plasma_frequency_eV": 3.75, "resistivity_times_mean_free_path_along_best_axis_1e-16_ohm_m2": 20.3, "resistivity_times_mean_free_path_along_worst_axis_1e-16_ohm_m2": 46.1}, "structure": {"cell": {"a": 4.316, "c": 9.546}, "sites": [["La", "2g", 0, 0.5, 0.2518], ["Pd", "1a", 0, 0, 0], ["Pd", "2g", 0, 0.5, 0.6126], ["Cu", "1b", 0.5, 0.5, 0], ["P", "1c", 0.5, 0.5, 0.5], ["P", "1d", 0, 0, 0.5], ["P", "2g", 0, 0.5, 0.8701]], "relaxed_in": "r²SCAN", "starting_structure": "a calculated one from the Alexandria database"}, "ground_state": {"method": "r²SCAN", "program": "dft", "energy_above_hull_meV_per_atom": 36, "magnetic_order": "none"}, "notes_on_the_results": {"notes": ["The plasma frequency is 3.75 eV in the ab plane and 2.45 along c, with a root mean square of 3.38. On their own k-mesh, these sums have 0.26 states per eV and atom at the Fermi level.", "The resistivity times λ is 20.3 × 10⁻¹⁶ Ω m² in the ab plane and 46.1 along c, with a harmonic mean of 24.9."]}, "run_times": {"this_property": ["r²SCAN single point with band energies (10 atoms, 256 k-points, bands at 56 k-points): 26 s on 4 vCPUs (AMD EPYC).", "r²SCAN single point with band energies, 6 runs (10 atoms, 256 k-points): from 14 s (bands at 126 k-points) to 26 s (bands at 320 k-points) on 16 vCPUs (AMD EPYC), summing to 1.9 min.", "BoltzTraP2, band interpolation and Boltzmann transport, 4 runs (10 atoms, 6 bands): from 3 s (126 irreducible k-points) to 7 s (720 irreducible k-points) on 4 vCPUs (AMD EPYC), summing to 18 s.", "Together these used 34 vCPU-minutes."]}}